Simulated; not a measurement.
{"formula": "CaTi(SO4)3", "space_group": "R3c", "property": "relaxed structure and formation energy", "method": {"name": "r²SCAN", "program": "dft", "known_error": "On oxides and halides in our tests, it missed measured formation enthalpies by 0.07 eV per atom and volumes by 1% on average. Its competing phases and elements may have used any of our builds. Put on one zero, their energies agreed within 0.13 meV per atom in nine of ten, but about one magnetic run in fifty ended in another state."}, "notes": ["The hull is built from a list of measured and predicted phases of these elements, in the same method. Most of those were relaxed by a learned potential and then loosely by DFT, which in a few left the potential's cell as it was.", "In our tests the cohesive energies of 22 transition metals missed by 0.4 eV per atom on average, and a compound carries its elements' errors in proportion.", "A label such as O1 counts that element's sites, in the structure's order.", "Our list of phases has no other structure of this formula, so none was compared.", "The relaxed crystal is itself among the listed phases, one from the Materials Project.", "The gap in r²SCAN is typically 20 to 30% too narrow, by our tests."], "structure": {"cell": {"a": 8.645, "c": 23.01}, "sites": [["Ca", "6a", 0, 0, -0.0001], ["Ti", "6a", 0, 0, 0.2135], ["S", "18b", 0.0842, 0.3671, 0.282], ["O", "18b", 0.0292, 0.207, 0.5674], ["O", "18b", 0.0299, 0.2696, 0.9712], ["O", "18b", 0.1026, 0.21, 0.2629], ["O", "18b", 0.2201, 0.4518, 0.3302]], "relaxed_in": "r²SCAN", "before_relaxation": {"source": "a calculated one from the Materials Project", "space_group": "R3c", "cell": {"a": 8.992, "c": 22.29}, "sites": [["Ca", "6a", 0, 0, 0], ["Ti", "6a", 0, 0, 0.222], ["S", "18b", 0.0667, 0.3659, 0.282], ["O", "18b", 0.0017, 0.2003, 0.5617], ["O", "18b", 0.0137, 0.2376, 0.9607], ["O", "18b", 0.069, 0.1976, 0.273], ["O", "18b", 0.1826, 0.4537, 0.335]]}}, "values": {"formation_energy_eV_per_atom": -2.059, "energy_above_hull_meV_per_atom": 0, "cohesive_energy_eV_per_atom": 4.98, "band_gap_eV": 2.82, "gap_is_direct": true, "least_direct_gap_eV": 2.82, "density_g_per_cm3": 2.52, "volume_Å3_per_atom": 14.6, "magnetic_order": "none", "dimensions_of_bonding": 3, "is_polar": true, "nearest_neighbours_Å": {"S–O": 1.44, "Ti–O": 1.94, "Ca–O": 2.29}, "neighbours": {"Ca": "6 O (3 at 2.29 and 3 at 2.31 Å)", "Ti": "6 O (3 at 1.94 and 3 at 1.98 Å) [TiO₆ octahedron]", "S": "4 O (1 at 1.44, 1 at 1.45 and 2 at 1.51 Å)", "O1 and O2": "1 S at 1.44 to 1.45 Å and 1 Ca at 2.29 to 2.31 Å", "O3 and O4": "1 S at 1.51 Å and 1 Ti at 1.94 to 1.98 Å (S–O–Ti 141 to 144°)"}, "lowest_mixture_of_other_formulas": [{"formula": "Ti(SO4)2", "space_group": "P-3", "share_of_atoms": 0.647, "formation_energy_eV_per_atom": -1.873, "structure_is_from": "our own calculations"}, {"formula": "CaSO4", "space_group": "Cmcm", "share_of_atoms": 0.353, "formation_energy_eV_per_atom": -2.392, "structure_is_from": "the Materials Project"}], "energy_above_that_mixture_meV_per_atom": -3}, "notes_on_the_results": {"notes": ["DFT reaches this structure both by itself and after a learned potential has taken the relaxation's first steps. No distortion of lower symmetry was looked for, except any that an order of spins or orbitals brings, so the crystal may be unstable against one.", "Through its 6 O, Ca shares corners with 6 S. Through its 6 O, Ti shares corners with 6 S. Through its 4 O, S shares corners with 2 Ca and 2 Ti.", "The formation energy is relative to fcc Ca, ω-Ti (lower in r²SCAN than its usual form), orthorhombic S₈ and O₂ molecules.", "No moments survive from a start with parallel spins.", "The band gap is direct, at Γ."]}, "run_times": {"relaxation_and_ground_state": ["The learned potential PET-MAD, first guess at the structure, which DFT may not use (34 atoms): 16 s on 4 vCPUs (AMD EPYC).", "r²SCAN single point, 2 runs (34 atoms, spin-polarised): 24 s (16 k-points) and 33 s (25 k-points) on 4 vCPUs (AMD EPYC).", "r²SCAN single point (34 atoms, 108 k-points): 17 s on 16 vCPUs (AMD EPYC).", "r²SCAN relaxation, 2 runs (34 atoms): 14 s (16 k-points, 8 steps) and 17 s (25 k-points, 6 steps) on 16 vCPUs (AMD EPYC).", "r²SCAN single point with band energies (34 atoms, 25 k-points, bands at 35 k-points): 25 s on 16 vCPUs (AMD EPYC).", "r²SCAN single point with band energies (34 atoms, 25 k-points, bands at 3 k-points): 14 s on 4 vCPUs (AMD EPYC).", "Together these used 25 vCPU-minutes."]}}